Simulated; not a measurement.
{"formula": "RbTl2BSe3", "space_group": "P2_1/m", "property": "effective masses", "method": {"name": "r²SCAN+rVV10 without spin–orbit coupling or phonons, as the bare bands' conductivity masses, averaged over each edge's carriers at 300 K", "program": "The DFT code and BoltzTraP2 26.3.1", "known_error": "Without spin–orbit coupling, masses in compounds of Tl, Pb, Bi, Po or At can be far off, and in our tests on two lead chalcogenides were about four times the measured ones or more."}, "notes": ["A carrier's mass is the harmonic mean over directions.", "The distance to the next band is the least at one k-point, among the states within 0.1 eV of the edge.", "Spin–orbit coupling on its heavy atoms can change the masses markedly.", "Coordinates of k are in the reciprocal axes of the conventional cell.", "The remaining notes are on the crystal's structure and ground state.", "The gap in r²SCAN+rVV10 is typically 20 to 30% too narrow, by our tests.", "With spin–orbit coupling a gap in r²SCAN+rVV10 is usually too narrow, so it needn't be nearer the real one than the gap without."], "structure": {"cell": {"a": 5.662, "b": 10.118, "c": 6.98, "beta": 95.5}, "sites": [["Rb", "2e", 0.2175, 0.25, 0.0457], ["Tl", "4f", 0.2563, 0.5464, 0.6526], ["B", "2e", 0.6051, 0.25, 0.7292], ["Se", "2e", 0.3252, 0.25, 0.5388], ["Se", "4f", 0.2671, 0.5817, 0.1732]], "relaxed_in": "r²SCAN+rVV10", "starting_structure": "a calculated one, made by putting other elements into a structure from the Materials Project or the Crystallography Open Database and relaxing it with the learned potential PET-OMat"}, "values": {"electron_mass_mₑ": 0.58, "electron_masses_by_direction_mₑ": {"along b": 0.27, "at 11° from [101]": 1.0, "at 23° from [10−1]": 1.8}, "electron_density_of_states_mass_mₑ": 1.0, "effective_density_of_conduction_states_at_300_K_per_cm3": 2.6e+19, "conduction_bottom_at": "zone-boundary point k = (0, 0, 0.5)", "distance_to_the_next_conduction_band_eV": 0.39, "hole_mass_mₑ": 0.66, "hole_masses_by_direction_mₑ": {"at 14° from [10−1]": 0.31, "along b": 0.96, "at 23° from the normal to the bc plane": 2.9}, "hole_density_of_states_mass_mₑ": 0.98, "effective_density_of_valence_states_at_300_K_per_cm3": 2.4e+19, "valence_top_at": "zone-boundary point k = (0, 0, 0.5)", "distance_to_the_next_valence_band_eV": 0.35}, "ground_state": {"method": "r²SCAN+rVV10", "program": "dft", "energy_above_hull_meV_per_atom": 5, "magnetic_order": "none"}, "run_times": {"this_property": ["r²SCAN+rVV10 single point with band energies, 6 runs (14 atoms, 24 k-points): from 13 s (bands at 48 k-points) to 68 s (bands at 269 k-points) on 16 vCPUs (Intel Xeon), summing to 3.9 min.", "r²SCAN+rVV10 single point with band energies (14 atoms, 24 k-points, bands at 1 k-point): 13 s on 4 vCPUs (Intel Xeon).", "BoltzTraP2, band interpolation and Boltzmann transport (14 atoms, 4 bands, 800 irreducible k-points): 17 s on 4 vCPUs (AMD EPYC).", "Together these used 64 vCPU-minutes."]}}